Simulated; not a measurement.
{"formula": "InBi", "space_group": "Fm-3m", "property": "relaxed structure and formation energy", "method": {"name": "r²SCAN+rVV10", "program": "our DFT code"}, "notes": ["A learned potential took the relaxation's first steps, and DFT finished it. No distortion of lower symmetry was looked for, except any that an order of spins or orbitals brings, so the crystal may be unstable against one.", "The values with spin–orbit coupling rest on a further run, with no atom moved. All the others leave it out. In our tests on six compounds, our DFT code and VASP differed by 0.01 eV per atom on average in the coupling's effect on the formation energy.", "The hull is built from a list of measured and predicted phases of these elements, in the same method. Most of those were relaxed by a learned potential and then loosely by DFT, which in a few left the potential's cell as it was.", "Without spin–orbit coupling, which lowers free atoms of Tl, Pb, Bi and Po, the cohesive energy is too high.", "The states at the Fermi level are averaged over about 0.1 eV.", "The formation energy is relative to fcc In and rhombohedral Bi."], "caution": "Some of these results are doubtful; see the notes after them.", "values": {"formation_energy_eV_per_atom": 0.021, "energy_above_hull_meV_per_atom": 60, "cohesive_energy_eV_per_atom": 2.58, "band_gap_eV": 0.0, "states_at_fermi_level_per_eV_per_atom": 0.61, "unenhanced_sommerfeld_coefficient_mJ_per_K2_per_mol_of_atoms": 1.44, "density_g_per_cm3": 8.94, "volume_Å3_per_atom": 30.07, "magnetic_order": "none", "formation_energy_with_spin_orbit_eV_per_atom": -0.024, "band_gap_with_spin_orbit_eV": 0.0, "states_at_fermi_level_with_spin_orbit_per_eV_per_atom": 0.45, "dimensions_of_bonding": 3, "is_polar": false, "nearest_neighbours_Å": {"In–Bi": 3.11}, "neighbours": {"In": "6 Bi at 3.11 Å [octahedron]", "Bi": "6 In at 3.11 Å [octahedron]"}, "lowest_mixture_of_other_formulas": [{"formula": "Bi", "share_of_atoms": 0.5}, {"formula": "In", "share_of_atoms": 0.5}], "energy_above_that_mixture_meV_per_atom": 21}, "measured": ["Measured on InBi (P4/nmm): volume 29.88 Å³/atom (diffraction)."], "structure": {"cell": {"a": 6.219}, "sites": [["In", "4a", 0, 0, 0], ["Bi", "4b", 0.5, 0.5, 0.5]], "relaxed_in": "r²SCAN+rVV10", "before_relaxation": {"source": "a calculated one from the Alexandria database", "space_group": "Fm-3m", "cell": {"a": 6.321}, "sites": [["In", "4a", 0, 0, 0], ["Bi", "4b", 0.5, 0.5, 0.5]]}}, "notes_on_the_results": {"notes": ["The crystal lies 60 meV per atom above another structure of this formula, one from the Materials Project in space group F-43m. That structure has a formation energy of −0.040 eV per atom and 37.9 Å³ per atom, and is listed with 2 atoms in its primitive cell. On its own mesh of k-points, that structure's gap is zero in r²SCAN+rVV10.", "Another structure of this formula, a measured one (COD 9008957) in space group P4/nmm, lies 47 meV per atom below the crystal.", "No moments survive from a start with parallel spins.", "Spin–orbit coupling's change in the states at the Fermi level is so large that it may come from a sharp peak in the density of states, and is then unreliable."], "on_the_method": {"known_error": "On compounds with a large volume per atom in our tests, it missed measured formation enthalpies by 0.06 eV per atom and volumes by 1.7% on average. Its competing phases and elements may have used any of our builds. Put on one zero, their energies agreed within 0.13 meV per atom in nine of ten, but about one magnetic run in fifty ended in another state."}}, "run_times": {"relaxation_and_ground_state": ["The learned potential PET-MAD, first guess at the structure, which DFT may not use (2 atoms): 13 s on 4 vCPUs (Intel Xeon).", "Our DFT code, r²SCAN+rVV10 single point, 3 runs (2 atoms): from 4 s (1,024 k-points, light settings) to 6 s (5×5×5 k-mesh, spin-polarised) on 4 vCPUs (Intel Xeon), summing to 15 s.", "Our DFT code, r²SCAN+rVV10 relaxation, 2 runs (2 atoms, 4 steps): 8 s (11×11×11 k-mesh) and 8 s (15×15×15 k-mesh) on 4 vCPUs (Intel Xeon).", "Our DFT code, r²SCAN+rVV10 single point with band energies (2 atoms, 9×9×9 k-mesh, bands at 132 k-points): 6 s on 4 vCPUs (Intel Xeon).", "Our DFT code, r²SCAN+rVV10 single point with density of states (2 atoms, 13×13×13 k-mesh): 11 s on 4 vCPUs (Intel Xeon).", "Our DFT code, r²SCAN+rVV10+SOC single point with density of states (2 atoms, 13×13×13 k-mesh): 10 s on 16 vCPUs (Intel Xeon).", "Together these used 6.7 vCPU-minutes."]}}